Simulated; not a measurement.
{"formula": "CdAlAsSe", "space_group": "R3m", "property": "point defect", "of": {"defect": "Cd vacancy"}, "method": {"name": "HSE06 supercell at one k-point, with the atoms held where r²SCAN+rVV10 left them after a search in PBEsol, and corrected for its size", "program": "VASP 6.6.1, with our DFT code for the band gap and the permittivities, and pydefect 0.10.1 for the correction", "known_error": "This sort of defect wasn't checked systematically, but donors' levels deeper than 0.1 eV were 0.3 eV from measured ones on average, and anion vacancies' 0.5 eV; it binds localised holes less deeply than our study in r²SCAN, by up to 2 eV in the widest gaps."}, "notes": ["Charges from +4 to −2 were calculated, in a supercell of 48 atoms whose images lie 11.0 Å apart. There, at one mean-value k-point, away from Γ, VASP relaxed 29 defect structures with PBEsol, and then, with r²SCAN+rVV10, the best at each charge that the defect held. A relaxation stops, often at its first step in the second functional, once it is predicted to gain under 4 meV more in the first or 8 meV in the second, and that gain is counted. One that runs out of steps may have up to 50 meV left. The size correction (after Kumagai and Oba) uses a static permittivity of 10.0 to 10.5 by axis.", "At a charge of 0 or above, the vacancy's holes can bond the anions around it in many ways. So further starting structures brought those anions together, or moved one towards the empty site. The most promising new structures, if any, were also relaxed in r²SCAN+rVV10, and count where it finds them clearly lower. A still lower one isn't ruled out.", "The remaining notes are on the crystal's structure and ground state.", "The gap in r²SCAN+rVV10 is typically 20 to 30% too narrow, by our tests."], "caution": "Some of these results are doubtful; see the notes after them.", "structure": {"cell": {"a": 4.104, "c": 20.663}, "sites": [["Cd", "3a", 0, 0, 0], ["Al", "3a", 0, 0, 0.4935], ["As", "3a", 0, 0, 0.1254], ["Se", "3a", 0, 0, 0.6105]], "relaxed_in": "r²SCAN+rVV10", "starting_structure": "a calculated one, made by putting other elements into a structure from the Materials Project or the Crystallography Open Database and relaxing it with the learned potential PET-OMat"}, "values": {"host_band_gap_eV": 2.01, "stable_charges": [0, -1, -2], "further_charges_may_be_stable": true, "transition_levels": [{"charges": "0/-1", "above_valence_band_eV": null, "below_conduction_band_eV": null}, {"charges": "-1/-2", "above_valence_band_eV": 1.07, "below_conduction_band_eV": 0.94}]}, "ground_state": {"method": "r²SCAN+rVV10", "program": "our DFT code", "energy_above_hull_meV_per_atom": 11, "magnetic_order": "none"}, "notes_on_the_results": {"notes": ["VASP then ran HSE06 on three of the defect's structures and on the perfect cell, with the atoms held. Those are the states that were stable in r²SCAN or might become so, and the hybrid hasn't tested any other charge. The valence-band top is the perfect cell's highest level, moved by r²SCAN's step from its k-point to the true top, and the gap of 2.0 eV is HSE06's by our DFT code.", "As the Fermi level rises through the gap, the defect's charge goes from 0 to −1, then −2. (0/−1) isn't settled: at a charge of 0, a further hole may well be held like the one before it, but this method can't show by how much. (−1/−2) lies 1.07 eV above the valence-band top and 0.94 eV below the conduction-band bottom. It isn't known whether the defect can turn positive.", "Counting from the valence-band top, the study from r²SCAN+rVV10's energies, in the same gap, has (0/−1) not settled; (−1/−2) at 1.23 eV. That study's energy at a charge of −1 isn't plain r²SCAN's, whose self-interaction tends to spread a carrier. The trapped hole's energy is taken from its orbital, as calculated in the same structure without that carrier.", "At a charge of −2, its nearest As (at first 2.59 Å away) moves about 0.25 Å inwards, and its 3 nearest Se (at first 2.64 Å away) move about 0.3 Å inwards. At a charge of −1, with one unpaired electron and 72% of the atoms' spin on one As, its nearest As (at first 2.59 Å away) moves about 0.15 Å outwards, and its 3 nearest Se (at first 2.64 Å away) move about 0.3 Å inwards.", "With self-interaction taken out, the study in r²SCAN traps a hole 1.23 eV from the valence-band top, at a charge of −1. Methods can differ by half an eV or more on such a carrier, even on one structure.", "The study in r²SCAN has these doubts, which the hybrid hasn't tested. With the Fermi level at the valence-band top, Al on Cd's site and a distant vacancy of Al together cost 0.9 eV less, so there this vacancy may turn into such a pair."]}, "run_times": {"this_property": ["Our DFT code, r²SCAN single point, 2 runs (4 atoms): 6 s (108 k-points) and 7 s (400 k-points) on 4 vCPUs (Intel Xeon 6975P-C).", "Our DFT code, r²SCAN single point with band energies, 3 runs (4 atoms): from 4 s (108 k-points, bands at 3 k-points) to 10 s (108 k-points, bands at 68 k-points) on 4 vCPUs, summing to 21 s.", "Our DFT code, HSE06 single point (4 atoms, 108 k-points): 13 s on 16 vCPUs (AMD EPYC).", "Our DFT code, r²SCAN DFPT Γ-point phonons, permittivity and Born charges with their ground state (4 atoms, 196 k-points, 9×9×9 k-mesh for the density and further k-points of its own for the field's response): 78 s on 4 vCPUs (AMD EPYC).", "pydefect, finite-size charge corrections, 39 runs: 2 to 3 s each on 4 vCPUs, summing to 88 s.", "Its runs, timed or not, include those on the perfect crystal, and the semilocal search for the defect's structures."]}}